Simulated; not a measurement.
{"formula": "U2Pd2Sn", "space_group": "P4/mbm", "property": "magnetic ground state among collinear orders", "method": {"name": "r²SCAN", "program": "dft", "known_error": "On compounds of Ce, Yb and the actinides in our tests, it told rightly whether a magnet has a net moment or is an antiferromagnet in 29 of 41, and gave moments to 30 of 43 that have no magnetic order."}, "notes": ["The moments are spins alone, and a site's is that within a sphere whose radius is about 0.4 of its atom's shortest bond.", "The values with spin–orbit coupling rest on a further run, with no atom moved and the spins started along c. All the others leave it out.", "A partly filled 5f shell has several states in r²SCAN, and a calculation can end in one that is up to 0.1 eV per atom above the lowest, with another gap and another ranking of the magnetic orders. In our tests, r²SCAN's volumes for metals with moments on uranium ran from 4% too small to 7% too large.", "The moments on uranium are the spins alone, without the orbital moment, which opposes the spin and is usually as large or larger. The real moments on uranium, and their order, may be quite different, and in many such metals they vanish.", "The fillings of the 5f orbitals in these states weren't compared, so some of the difference between them may not be a coupling of the spins.", "DFT can miss strong correlation in the 5f bands of uranium, so the real states at the Fermi level may be quite different.", "r²SCAN can give a metal moments that are too large, or that the real one lacks, and can choose the wrong order."], "caution": "Some of these results are doubtful; see the notes after them.", "structure": {"cell": {"a": 7.769, "c": 3.777}, "sites": [["U", "4g", 0.1781, 0.6781, 0], ["Pd", "4h", 0.3743, 0.8743, 0.5], ["Sn", "2b", 0, 0, 0.5]], "relaxed_in": "r²SCAN", "starting_structure": "a calculated one from the Materials Project"}, "values": {"magnetic_order": "antiferromagnetic", "kind_of_order_is_decided_in_this_method": true, "net_moment_μB_per_formula_unit": 0.0, "site_moments_μB": {"U": [2.35, -2.35]}, "with_spin_orbit": {"sizes_of_spin_moments_μB": {"U": 2.16}}, "without_it_on_the_same_k_points": {"sizes_of_spin_moments_μB": {"U": 2.35}}, "list_of_orders": [{"order": "the ground state's order (spins opposed in all of the U–U pairs at 3.77 Å, all at 3.93 Å, half at 4.05 Å and none at 5.72 Å)", "energy_meV_per_magnetic_atom": -33}, {"order": "spins opposed in all of the U–U pairs at 3.77 Å, none at 3.93 Å, all at 4.05 Å and none at 5.72 Å", "energy_meV_per_magnetic_atom": -26}, {"order": "spins opposed in none of the U–U pairs at 3.77 Å, all at 3.93 Å, half at 4.05 Å and none at 5.72 Å", "energy_meV_per_magnetic_atom": -25}, {"order": "spins opposed in all of the U–U pairs at 3.77 Å, all at 3.93 Å, half at 4.05 Å and all at 5.72 Å", "energy_meV_per_magnetic_atom": -15.6}, {"order": "parallel spins", "energy_meV_per_magnetic_atom": 0}]}, "measured": ["The measured magnetic order is antiferromagnetic, at 10 K, by neutron diffraction (Purwanto et al., Physical Review B, 1994).", "The measured ordered moment of its U atoms is 2 ± 0.1 μB, at 10 K, by neutron diffraction (Purwanto et al., Physical Review B, 1994). In U the orbital moment opposes the spin and is often the larger, so the measured moment can't be compared with a calculated spin, and any nearness of the two is chance.", "A real order can be non-collinear, or repeat over a longer distance than any of the few arrangements that are calculated.", "An ordered moment that is measured by neutrons includes the orbital part, and in an antiferromagnet is lowered by zero-point fluctuations of the spins, while a calculated one is the spin within a sphere."], "ground_state": {"method": "r²SCAN", "program": "dft", "energy_above_hull_meV_per_atom": 27}, "notes_on_the_results": {"notes": ["By their coarse meshes of k-points, the list's energies can be several meV off.", "Spins are opposed in all of the U–U pairs at 3.78 Å and in all at 3.91 Å.", "This is the lowest state found from 12 collinear starts. The list's distances and energies, per U, are from rougher runs with fewer k-points, on the structure to which parallel spins first relaxed. With the two compared states relaxed and with the full k-points, this state lies 25 meV per U below parallel spins. The list leaves out further states, from −14.5 up.", "Parallel spins gain 9.4 meV per U by a distortion that changes the crystal's symmetry, to which an opposed order led, and the comparison allows for that. Much of that gain may come from another filling of the f orbitals, and not from the atoms' moves.", "In its magnetic order, a distortion shifts atoms by up to 0.01 Å, which is averaged out in the structure that is given."]}}